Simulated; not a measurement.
{"formula": "Na2CdSnS4", "space_group": "I-4", "property": "electric field gradients and quadrupole couplings", "method": {"name": "r²SCAN+rVV10", "program": "dft", "known_error": "In our tests on 74 crystals, 83 quadrupole couplings of various elements lay typically 10% from the measured ones, and within 25% four times in five, though small ones can be far off."}, "notes": ["The gradients are for atoms at rest. Vzz is the tensor's principal value of largest size. A coupling is the size of eQVzz/h, for the isotope's tabulated quadrupole moment Q (Stone, IAEA, INDC(NDS)-0833, 2021). A site's number counts its element's sites in the structure's order.", "Spin–orbit coupling is left out, which can move the gradients at and beside Sn. In our tests it moved some heavy elements' by next to nothing, and Bi's in Bi₂Se₃ by over half.", "The remaining notes are on the crystal's structure and ground state.", "The gap in r²SCAN+rVV10 is typically 20 to 30% too narrow, by our tests."], "values": {"sites": {"Na1": {"Vzz_1e21_V_per_m2": 0.96, "asymmetry": 0.0, "Vzz_axis": "along c", "isotope": "23Na", "quadrupole_coupling_size_MHz": 2.42, "highest_NQR_line_MHz": 1.21}, "Na2": {"Vzz_1e21_V_per_m2": 1.09, "asymmetry": 0.0, "Vzz_axis": "along c", "isotope": "23Na", "quadrupole_coupling_size_MHz": 2.75, "highest_NQR_line_MHz": 1.38}, "Cd": {"Vzz_1e21_V_per_m2": 5.69, "asymmetry": 0.0}, "Sn": {"Vzz_1e21_V_per_m2": 5.68, "asymmetry": 0.0}, "S": {"Vzz_1e21_V_per_m2": 12.6, "asymmetry": 0.55, "isotope": "33S", "quadrupole_coupling_size_MHz": 21.2, "highest_NQR_line_MHz": 11.1}}}, "structure": {"cell": {"a": 6.538, "c": 9.685}, "sites": [["Na", "2a", 0, 0, 0], ["Na", "2c", 0, 0.5, 0.25], ["Cd", "2b", 0, 0, 0.5], ["Sn", "2d", 0, 0.5, 0.75], ["S", "8g", 0.2122, 0.2657, 0.6243]], "relaxed_in": "r²SCAN+rVV10", "starting_structure": "a calculated one from the Materials Project"}, "ground_state": {"method": "r²SCAN+rVV10", "program": "dft", "energy_above_hull_meV_per_atom": 49, "magnetic_order": "none"}, "notes_on_the_results": {"notes": ["The remaining notes are on the crystal's structure and ground state.", "The crystal's relaxation began in space group C2 with 8 atoms in the primitive cell, and ended within 0.03 Å of the higher symmetry of space group I-4."]}, "run_times": {"this_property": ["r²SCAN+rVV10 single point with electric field gradients (8 atoms, 192 k-points): 28 s on 4 vCPUs (AMD EPYC)."]}}